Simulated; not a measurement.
{"formula": "Ti6GaSn", "space_group": "Amm2", "property": "magnetic moments under pressure", "method": {"name": "r²SCAN, from cells of slightly less and more volume with the shape and atoms relaxed, at 0 K", "program": "dft", "known_error": "In our tests of r²SCAN on three strongly magnetic metals, the net moment's fall with pressure was within 12% of the measured one in two of them, but three times too small in YFe₂, and in 29 crystals whose d ln m/d ln V was 1 or more, another meta-GGA found no magnetic order in half, and typically differed by a factor of two in the rest."}, "notes": ["The values leave out spin–orbit coupling."], "caution": "The crystal's structure or ground state is in some doubt; see the notes after the results.", "structure": {"cell": {"a": 4.676, "b": 6.045, "c": 9.762}, "sites": [["Ti", "2a", 0, 0, 0], ["Ti", "2b", 0.5, 0, 0.2881], ["Ti", "4d", 0, 0.2417, 0.7339], ["Ti", "4e", 0.5, 0.2321, 0.5501], ["Ga", "2a", 0, 0, 0.4749], ["Sn", "2b", 0.5, 0, 0.8106]], "relaxed_in": "r²SCAN", "starting_structure": "a calculated one from the Open Quantum Materials Database"}, "values": {"log_moment_slope_with_log_volume": 3.1, "hydrostatic_bulk_modulus_GPa": 115}, "ground_state": {"method": "r²SCAN", "program": "dft", "energy_above_hull_meV_per_atom": 21, "magnetic_order": "antiferromagnetic"}, "notes_on_the_results": {"notes": ["With 2% less and more volume (steps of 0.02 in ln V), and the shape and atoms relaxed, in the same magnetic order, the pressure changes by +2.38 and −2.20 GPa, which is a bulk modulus of 115 GPa. Each 1% of volume changes a by 0.30%, b by 0.37% and c by 0.33%.", "The integral of the spin density's size, which is 0.46 μB per atom, changes by −6.10% when squeezed and by +6.30% when stretched, so d ln m/d ln V is 3.10.", "The remaining notes are on the crystal's structure and ground state.", "The crystal's relaxation began in space group P-6m2 with 8 atoms in the primitive cell, and didn't keep that symmetry.", "Only some starts reach its moments, and DFT often gives such a metal moments that the real one lacks, so this one's may not be real.", "Against the structure on which the magnetic orders were first compared, the lowest one's relaxation strains the crystal by up to 4.2% and shifts atoms by up to 0.24 Å."]}, "run_times": {"this_property": ["r²SCAN relaxation in a fixed cell, 8 runs (16 atoms, 320 k-points, spin-polarised): from 57 s to 3.1 min (both of those: 3 steps) on 16 vCPUs, summing to 16 min."]}}